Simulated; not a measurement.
{"step": "SiH3CH3* → SiH2CH3* + H*", "face": "TaSi₂(10-12)", "about": "Part of a network of reactions for the thermal atomic layer deposition of TaSi2 on itself. The slab was cut from the crystal at rev-vdW-DF2's lattice (a = 4.800, c = 6.586 Å), and is 7.6 Å thick, with its lowest 52% of atoms held and Si outermost. In rev-vdW-DF2 it had the lowest surface energy of 24 endings of 6 low-index faces that aren't polar, each in its smallest cell, at chemical potentials midway between those of the film's equilibria with its two neighbouring solids. In rev-vdW-DF2's tests of this slab with Cl, CO and an adatom, a finer k-mesh than the energies' moved an energy of adsorption by up to 0.009 eV (0.6%), a wider cell (where the site was the same) by 0.01 eV (0.7%), and more held layers by 0.06 eV (3.8%), where the percentages are of those energies' mean size.", "method": "Plane-wave PAW DFT in our DFT code. rev-vdW-DF2 made the structures and vibrations, from starts that learned potentials proposed, and r²SCAN+rVV10, optB88-vdW and RPBE are single points on those structures. optB88-vdW is close kin to rev-vdW-DF2, so their agreement shows little, and RPBE has no dispersion, so it binds large fragments too weakly. A star marks what is adsorbed. Each fragment is alone in its cell on a clean face, where a film that grows is crowded and rough. Energies are electronic, with no zero-point energy unless they say so. The slab is Ta27Si60, with its lowest 45 atoms held, in a cell of 1.53 nm² by 25 Å, with a dipole correction. Its k-mesh is 2×2 shifted for structures and 3×3 shifted for energies, which are extrapolated from a Gaussian smearing of 0.2 eV. Each energy had a search for lower electronic states. rev-vdW-DF2's also tested for a magnet, and the other methods have spin only where it found one. Wavenumbers are with the slab held still, so by the reduced mass the stretch of a bond to one of its atoms is too low, by up to about half where that atom is much the lighter. Reactants and products are each at their lowest found, and apart, from runs that aren't among those timed here. For a metal complex that any cycle doses, a whole silane, H2, O2, O3 and N2O, that is only among the forms in which it lands from the gas. Free molecules and solids were relaxed in rev-vdW-DF2 too, in cells and meshes of their own, and each method has one cutoff for them and the slab. Atoms count as bonded within 1.22 times the sum of their covalent radii plus 0.1 Å, and hollows of different stacking aren't told apart.", "search": "The learned potential PET-MAD began 18 scans and 40 guesses with the bonds half made, and refined the lowest, which it also tried at 24 other places. Another learned potential climbed from 32 copies of the lowest tops. DFT tried 3 of the lowest paths, and a lower one may exist. Moves between sites and conformers are taken to be faster than the step. One calculator jumped between all these structures, which is the likely cause of any warning on its trajectory's energy.", "known_errors": ["Against 15 barriers of small molecules on Ru, Rh, Ir and NiAl, derived from measurements (three are those of functionals that match molecular beams, one of them RPBE), the mean absolute error was 0.41 eV (46% of the mean size) in rev-vdW-DF2, 0.50 (55%) in r²SCAN+rVV10, 0.35 (39%) in optB88-vdW and 0.16 (18%) in RPBE. On average rev-vdW-DF2 put the 7 from the gas 0.56 eV (77%) too low, the 5 splittings on the surface 0.29 eV (31%) too low and the 3 recombinations 0.28 eV (22%) too high. In rev-vdW-DF2, 29 differences between them of over 0.2 eV (0.87 on average) were 58% off, and 86% had the right sign. So rev-vdW-DF2 missed our pass mark (0.2 eV and 25%, with differences under 50% off and 85% right in sign). RPBE met it. Trends between faces are barely tested. No measured case had a halogen, a precursor or a large ligand, or was on Mo or a silicide.", "A random 162 steps were searched again on PET-MAD alone, about three times as hard and from another seed. In rev-vdW-DF2 its top was over 0.1 eV lower (about 14% of a typical barrier) in 24, and that much higher in 11. Only 10 of the lower ones were converged saddles that lead to the products, and those were at most 0.5 eV lower.", "As a test of the program alone, VASP made r²SCAN+rVV10 single points on the same structures for 1099 steps of smaller fragments without spin. Its barriers differed from our DFT code's by a mean 0.004 eV (0.6% of their mean size), and by at most 0.03."], "outcome": "The top is a saddle that was converged on DFT's forces, with a negative curvature along its mode. DFT relaxations from its two sides gave the structures before and after it. Those could stop at 0.05 eV/Å, so either may be a shelf and no true minimum.", "top_above_the_free_molecule_eV": {"rev-vdW-DF2": -0.77, "r²SCAN+rVV10": -0.84, "optB88-vdW": -0.59, "RPBE": 0.01, "range": "0.85 eV, 154% of their mean size (0.25 eV without RPBE)", "signs": "too near zero to tell"}, "rates": {"about": "By transition-state theory, at kT/h over the highest in free energy of the top and the two sides, with no tunnelling, diffusion or count of equivalent paths. Where two fragments meet, a constant is per site, and is to be multiplied by both coverages. The adsorbate's atoms vibrate harmonically on a rigid slab, with imaginary modes and those under 50 cm⁻¹ raised to that, which understates the entropy of what is loosely bound.", "°C": [200, 300, 400], "backward": {"rev-vdW-DF2_zero_point_change_to_the_top_eV": -0.03, "rev-vdW-DF2_prefactor_over_the_top_at_300_°C_per_s": "1.7e+13", "log10_rate_constant_per_s": {"rev-vdW-DF2": [6.3, 7.6, 8.5], "r²SCAN+rVV10": [5.1, 6.6, 7.6], "optB88-vdW": [7.1, 8.2, 9.0], "RPBE": [7.2, 8.3, 9.1], "range": [2.1, 1.7, 1.5], "range_without_RPBE": [2.0, 1.6, 1.4]}}}, "in_rev-vdW-DF2": {"apart": {"SiH2CH3*": "Si to 2 Si and 2 Ta; H to 1 Ta (×2)", "H*": "H to 1 Si and 1 Ta"}, "along_the_path": {"before": {"eV_against_the_top_on_the_structures_mesh": -0.06, "parting_Si5–H6_Å": 1.72, "bonded": "Si to 1 Si and 2 Ta; H to 1 Ta (×2)"}, "top": {"eV_against_the_top_on_the_structures_mesh": 0.0, "parting_Si5–H6_Å": 2.06, "bonded": "Si to 1 Si and 2 Ta; H to 1 Ta (×2)"}, "after": {"eV_against_the_top_on_the_structures_mesh": -0.24, "parting_Si5–H6_Å": 2.82, "bonded": "Si to 1 Si and 2 Ta; H to 1 Si and 1 Ta; H to 1 Ta"}}, "at_the_top": {"bonds_to_the_slab_Å": {"Si5–Ta(s)": [2.65, 2.83], "Si5–Si(s)": [2.77], "H6–Ta(s)": [1.85], "H7–Ta(s)": [1.93]}, "own_bonds_Å": {"C1–H2": 1.1, "C1–H3": 1.1, "C1–H4": 1.1, "C1–Si5": 1.89, "Si5–H7": 1.66, "Si5–H8": 1.51}, "bader_charge_e": -0.57, "bader_charges_e": {"C1": -0.69, "H2": 0.02, "H3": 0.02, "H4": 0.02, "Si5": 1.7, "H6": -0.37, "H7": -0.61, "H8": -0.66}, "work_function_eV": {"clean": 4.94, "with_it": 4.66}, "d_band_centre_of_the_bonded_atoms_when_clean_eV": 0.62, "largest_move_of_a_slab_atom_Å": 0.15, "wavenumbers_cm-1": "487i 96 98 128 188 207 260 491 537 647 670 681 758 880 1231 1273 1389 1401 1425 1578 2019 2936 3012 3028", "structure_Å": "C1 0.00 0.00 2.81; H2 0.94 0.54 2.63; H3 -0.74 0.72 3.18; H4 0.17 -0.76 3.59; Si5 -0.74 -0.82 1.27; H6 -1.13 1.08 0.58; H7 0.25 -2.16 1.23; H8 -1.99 -1.46 1.83; Ta(s) -0.88 0.35 -1.10; Ta(s) 0.47 -2.50 -0.66; Si(s) 1.57 -0.08 -0.05"}}, "notes": ["SiH3CH3* has no energy, as it relaxed to SiHCH3* + 2 H*."], "run_times": ["a search for a fragment's poses with the learned potential PET-MAD (95 atoms): 370 s on 16 vCPUs (AMD EPYC).", "a search for a step's saddles with the learned potential PET-MAD (95 atoms): 787 s on 16 vCPUs (Intel Xeon).", "rev-vdW-DF2 search for a saddle and its ends in our DFT code, with the learned potential PET-MAD choosing the steps (95 atoms): 965 s on 16 vCPUs (AMD EPYC).", "rev-vdW-DF2 relaxation of a slab in our DFT code (87 atoms): 36 s on 16 vCPUs (AMD EPYC).", "rev-vdW-DF2 single point on a slab in our DFT code, with a search for lower electronic states, 3 runs (87 to 95 atoms): 24 to 562 s each on 16 vCPUs (AMD EPYC, Intel Xeon).", "r²SCAN+rVV10 single point on a slab in our DFT code, with a search for lower electronic states, 2 runs (87 to 95 atoms): 135 to 176 s each on 16 vCPUs (AMD EPYC).", "optB88-vdW single point on a slab in our DFT code, with a search for lower electronic states, 2 runs (87 to 95 atoms): 43 to 538 s each on 16 vCPUs (AMD EPYC, Intel Xeon).", "RPBE single point on a slab in our DFT code, with a search for lower electronic states, 2 runs (87 to 95 atoms): 46 to 48 s each on 16 vCPUs (AMD EPYC).", "searches for saddles and their ends with a learned potential, and not DFT (95 atoms): 27 s on one shared H100.", "rev-vdW-DF2 force constants of an adsorbate by finite differences in our DFT code, 2 runs (95 atoms): 451 to 462 s each on 16 vCPUs (AMD EPYC)."]}